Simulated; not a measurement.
{"formula": "MgPt4In3", "space_group": "I4/mmm", "property": "plasma frequency and Fermi velocity", "method": {"name": "r²SCAN", "program": "The DFT code and BoltzTraP2 26.3.1", "known_error": "In our tests on 28 metals, its plasma frequencies missed the measured ones by 13% in the median and were mostly too high, most of all in the magnets Fe and FeSn, at 1.7 and 2.6 times the measured."}, "notes": ["BoltzTraP2 interpolated the bands from 338 irreducible k-points. The sums over the Fermi surface are at 300 K, without spin–orbit coupling. The plasma frequency is Drude's, unscreened. All electrons are taken to have one mean free path λ, which isn't calculated. Correlations that make electrons heavier are left out."], "values": {"plasma_frequency_eV": 7.45, "rms_fermi_velocity_1e5_m_per_s": 11.6, "resistivity_times_mean_free_path_1e-16_ohm_m2": 10.6, "lowest_plasma_frequency_eV": 5.51, "highest_plasma_frequency_eV": 8.25, "resistivity_times_mean_free_path_along_best_axis_1e-16_ohm_m2": 8.52, "resistivity_times_mean_free_path_along_worst_axis_1e-16_ohm_m2": 21.0}, "structure": {"cell": {"a": 4.832, "c": 11.798}, "sites": [["Mg", "2a", 0, 0, 0], ["Pt", "8g", 0, 0.5, 0.1246], ["In", "2b", 0, 0, 0.5], ["In", "4e", 0, 0, 0.2463]], "relaxed_in": "r²SCAN", "starting_structure": "a calculated one from the Alexandria database"}, "ground_state": {"method": "r²SCAN", "program": "dft", "energy_above_hull_meV_per_atom": 90, "magnetic_order": "none"}, "notes_on_the_results": {"notes": ["The plasma frequency is 8.25 eV in the ab plane and 5.51 along c, with a root mean square of 7.45. On their own k-mesh, these sums have 0.27 states per eV and atom at the Fermi level.", "The resistivity times λ is 8.52 × 10⁻¹⁶ Ω m² in the ab plane and 21.0 along c, with a harmonic mean of 10.6."]}, "run_times": {"this_property": ["r²SCAN single point with band energies, 2 runs (8 atoms, 400 k-points): 21 s (bands at 60 k-points) and 33 s (bands at 153 k-points) on 4 vCPUs (Intel Xeon).", "r²SCAN single point with band energies, 3 runs (8 atoms, 400 k-points): from 15 s to 24 s (both of those: bands at 320 k-points) on 16 vCPUs (Intel Xeon), summing to 61 s.", "BoltzTraP2, band interpolation and Boltzmann transport, 3 runs (8 atoms, 6 bands): from 10 s (153 irreducible k-points) to 13 s (338 irreducible k-points) on 4 vCPUs (AMD EPYC), summing to 34 s.", "Together these used 22 vCPU-minutes."]}}